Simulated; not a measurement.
{"formula": "C14H15NO2S", "space_group": "P-1", "property": "band gap under pressure", "method": {"name": "r²SCAN+rVV10, from cells of slightly less and more volume with the shape and atoms relaxed, at 0 K", "program": "dft", "known_error": "In our tests of r²SCAN on nine mostly stiff crystals without moments, the gap's dE/d ln V was on average 1.0 eV from the measured one and its dE/dP 7 meV per GPa, though a soft crystal's error per GPa can be many times that."}, "notes": ["Its molecules, chains or layers are only weakly bound to one another, so the modulus, and any slope per GPa, is rough.", "The remaining notes are on the crystal's structure and ground state.", "In a crystal of molecules, the gap in r²SCAN+rVV10 was typically 35 to 45% narrower than by G₀W₀ in our tests."], "caution": "Some of these results are doubtful; see the notes after them.", "structure": {"cell": {"a": 9.152, "b": 9.143, "c": 9.532, "alpha": 93.18, "beta": 115.34, "gamma": 116.23}, "sites": [["C", "2i", 0.0358, 0.334, 0.0212], ["C", "2i", 0.0213, 0.8177, 0.0825], ["C", "2i", 0.1157, 0.1594, 0.9082], ["C", "2i", 0.0963, 0.2162, 0.5243], ["C", "2i", 0.1539, 0.4789, 0.6914], ["C", "2i", 0.1744, 0.4047, 0.5744], ["C", "2i", 0.2257, 0.4618, 0.1121], ["C", "2i", 0.2267, 0.953, 0.1918], ["C", "2i", 0.2308, 0.6542, 0.7413], ["C", "2i", 0.3052, 0.2867, 0.9986], ["C", "2i", 0.2728, 0.5107, 0.507], ["C", "2i", 0.3265, 0.7568, 0.6714], ["C", "2i", 0.3608, 0.4386, 0.1008], ["C", "2i", 0.3481, 0.686, 0.5533], ["H", "2i", 0.0413, 0.1673, 0.3944], ["H", "2i", 0.0693, 0.6462, 0.9715], ["H", "2i", 0.074, 0.0417, 0.8284], ["H", "2i", -0.0172, 0.1467, 0.5497], ["H", "2i", 0.077, 0.3987, 0.7443], ["H", "2i", 0.2156, 0.7114, 0.8328], ["H", "2i", 0.206, 0.1861, 0.5898], ["H", "2i", 0.2679, 0.5804, 0.1905], ["H", "2i", 0.2428, 0.0801, 0.2049], ["H", "2i", 0.2768, 0.937, 0.3133], ["H", "2i", 0.2888, 0.4541, 0.4154], ["H", "2i", 0.3256, 0.9695, 0.0257], ["H", "2i", 0.4092, 0.2674, 0.9884], ["H", "2i", 0.4211, 0.7666, 0.498], ["H", "2i", 0.5084, 0.5378, 0.1706], ["O", "2i", 0.3561, 1.0147, 0.8357], ["O", "2i", 0.4163, 0.0462, 0.605], ["N", "2i", 0.3443, 0.9394, 0.1314], ["S", "2i", 0.4311, 0.9797, 0.7408]], "relaxed_in": "r²SCAN+rVV10", "starting_structure": "a measured one from the Crystallography Open Database"}, "values": {"gap_slope_with_pressure_meV_per_GPa": -44.8, "gap_slope_with_log_volume_eV": 0.52, "least_direct_gap_slope_with_log_volume_eV": null, "hydrostatic_bulk_modulus_GPa": 11.5}, "ground_state": {"method": "r²SCAN+rVV10", "program": "dft", "energy_above_hull_meV_per_atom": 182, "band_gap_eV": 4.3, "magnetic_order": "none"}, "notes_on_the_results": {"notes": ["With 2% less and more volume (steps of 0.02 in ln V), and the shape and atoms relaxed, the pressure changes by +0.25 and −0.21 GPa, which is a bulk modulus of 11.5 GPa. Each 1% of volume changes a by 0.25%, b by 0.43% and c by 0.36%, and the angles too.", "The r²SCAN+rVV10 gap changes by −12 meV when squeezed and by +9 meV when stretched, so dE/d ln V is 0.52 eV and dE/dP is −44.8 meV per GPa.", "The least direct gap changes by −15 meV when squeezed and by −2 meV when stretched. Those make no single slope. The squeezed side alone gives a dE/d ln V of 0.77 eV and the stretched side −0.09, and neither counts as a result.", "A slope of under 1 eV in the volume is within the method's error, so even its sign is unsure.", "The remaining notes are on the crystal's structure and ground state.", "Its volume ends 7% smaller than in the measured structure from which it began. The calculation leaves out thermal and zero-point expansion."]}, "run_times": {"this_property": ["r²SCAN+rVV10 relaxation in a fixed cell, 11 runs (66 atoms, 4×4×4 k-mesh): from 37 s (1 step) to 3.3 min (10 steps) on 16 vCPUs, summing to 20 min.", "r²SCAN+rVV10 single point with band energies, 3 runs (66 atoms, 3×3×3 k-mesh, bands at 67 k-points): 25 to 65 s each on 16 vCPUs (Intel Xeon), summing to 2.2 min.", "Together these used 5.9 vCPU-hours."]}}